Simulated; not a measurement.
{"molecule": "Cr(CO)5(NH3)", "what": "How amminepentacarbonylchromium ionises, takes up an electron and breaks into ions, in the gas", "formula": "C5H3CrNO5", "ligands": {"CO": "carbonyl", "NH3": "ammine"}, "about": "Each species is calculated as one molecule in vacuum, in its lowest form found. Molecules are chosen to fill series, and some have never been made.", "series": ["The ions of M(CO)5(NH3), in the gas", "The ions of Cr(CO)5L (L neutral), in the gas", "Ions by the loss of CO from M(CO)5(NH3), in the gas", "Ions by the loss of CO from Cr(CO)5L (L neutral), in the gas", "Ions by the loss of NH3 from M(CO)5(NH3), in the gas", "Ions by the loss of L from Cr(CO)5L (L neutral), in the gas"], "method": {"program": "PySCF 2.15.1, with density fitting. Our own code converges most of its orbitals, by direct minimisation, moves the atoms, and does some of its sums in a faster order.", "structures": "Relaxed in ωB97X-D3(BJ) and def2-TZVP (def2-SVP on C and H past 12 atoms), with core potentials beyond Kr, and with diffuse s and p functions for an anion. Differences of its forces gave the harmonic vibrations. Hirshfeld's charges and spins rest on spherical, spin-restricted Hartree–Fock atoms in their ground configurations, with fractional fillings.", "search": "A neutral's shapes, conformers and spins were searched with the learned potential OrbMol-v2, and then with DFT. Each ion was relaxed in its likely spins, first in def2-SVP, from the neutral's structure, from forms that the potential proposed and, with up to 8 atoms, from stretched and bent ones. It's the lowest form that any start reached, even if its bonds changed. Other isomers weren't searched for, and may lie lower.", "energies": "Differences of single points on those structures, with all electrons and scalar relativity (X2C), in x2c-TZVPPall with diffuse s, p and d functions (on H, x2c-TZVPall with a diffuse s). Each electronic state is the lowest found in ωB97X-D3(BJ), and the other methods start from it. Open shells are unrestricted, and so is a singlet where that was found to lower it. The main method is ωB97M-V, whose VV10 term is added after convergence, and B2GP-PLYP is a double hybrid. Each species has the spin that is lowest in ωB97M-V, unless all three other functionals put another lower. PBE0, and r²SCAN more so, tend to spread a hole or an extra electron too widely, which makes such ions too stable. An anion counts only if it holds its electron, in ωB97M-V and at its own structure, since the energy of one that doesn't depends on the basis.", "shared_terms": "Every method's value includes the same spin–orbit shift, from two-component X2C with Boettger's screening, in a split-valence basis, with 30% exact and 70% non-collinear Slater exchange, whose spin part is scaled where a transition metal's spin would otherwise change. In tests that scaling itself lowered a state by up to 0.14 eV (2% of an ionisation energy), and which states had it isn't recorded. The shift can also miss much of a degenerate level's lowering, which matters most in small radicals of heavy metals. Adiabatic values and thresholds are for 0 K, with the same unscaled zero-point energies. Vertical ones have none. An affinity is positive where the anion lies below the neutral.", "neutrals_whose_search_was_refined_in_PBE0-D3(BJ)_in_dft": ["Cr(CO)5(NH3)", "Cr(CO)4(NH3)", "CO", "Cr(CO)5", "NH3"]}, "checks_against_measurements": ["On 24 measured vertical ionisation energies of transition metals' compounds (d⁰ and d¹⁰ halides and oxides, metallocenes and two carbonyls), ωB97M-V is off by a mean of 0.22 eV (2.3%), which passes the limit of 5% that was set beforehand, as do its trends. It had no case like this one, so this counts as unchecked.", "On 23 measured adiabatic ionisation energies of transition metals' compounds (small oxides, carbonyls, Cp compounds and three monofluorides), ωB97M-V is off by a mean of 0.22 eV (2.9%), which passes the limit of 5% that was set beforehand, as do its trends. It had no case like this one, so this counts as unchecked.", "On 36 measured adiabatic electron affinities of transition metals' compounds (mostly oxides and carbonyls, with only two halides), ωB97M-V is off by a mean of 0.20 eV (9.8%), which passes the limit of 12% that was set beforehand, as do its trends. It had no case like this one, so this counts as unchecked.", "On 14 measured vertical detachment energies (two thirds of them of metal halides' closed-shell anions), ωB97M-V is off by a mean of 0.13 eV (2.7%), but that is too few to judge. It gave no value for 1 more. Its mean signed error is -2.0%, and its largest is 0.22 eV. Its differences between related molecules are 17% off, and 5 of the 5 that are clearly not zero have the right sign. The other methods' mean errors are PBE0-D3(BJ) 11.1% on 14, r²SCAN-D4 15.0% on 14, B2GP-PLYP-D3(BJ) 5.4% on 14, CCSD(T) 1.2% on 14.", "On 16 measured thresholds of dissociative ionisation (of halomethanes, three hydrides and three carbonyls), ωB97M-V is off by a mean of 0.25 eV (2.1%), which passes the limit of 3% that was set beforehand, as do its trends. It had no case like this one, so this counts as unchecked.", "Vertical affinities and the other thresholds have no check of their own."], "check_of_the_search": "120 of these molecules, of up to 25 atoms, were drawn at random and calculated again from other starts, with twice the search. Of 63 main-group ones, 59 kept their ionisation energies and adiabatic affinity within 0.05 eV (about 0.5% of an ionisation energy), and in 1 a value changed by over 0.2 eV or only one search found the ion. Of 57 with a transition metal, 54 kept their ionisation energies and adiabatic affinity within 0.05 eV (about 0.5% of an ionisation energy), and in none a value changed by over 0.2 eV or only one search found the ion.", "check_in_a_second_code": "Psi4 1.11 repeated ωB97M-V's single points for 56 small molecules drawn at random, from its own first guess and with no search for the electronic state. Of 99 adiabatic ionisation energies and affinities, 88 agree within 0.02 eV (about 0.2% of an ionisation energy, or 1% of an affinity), and 9 differ by over 0.1 eV. In 8 of those Psi4's total energies are the higher, as they would be if it stopped in a higher state. The median difference is 0.3 meV. ", "doubts": ["Some of these results are doubtful; see the notes after them."], "ionisation": {"vertical_ionisation_energy": {"eV": {"ωB97M-V": 7.26, "PBE0-D3(BJ)": 7.55, "r²SCAN-D4": 7.77, "B2GP-PLYP-D3(BJ)": 8.41}, "agreement": "They agree on its sign, and span 1.15 eV (16% of ωB97M-V's).", "of_which_eV": {"spin–orbit": 0.0}}, "adiabatic_ionisation_energy": {"eV": {"ωB97M-V": 6.8, "PBE0-D3(BJ)": 7.27, "r²SCAN-D4": 7.61, "B2GP-PLYP-D3(BJ)": 8.32}, "agreement": "They agree on its sign, and span 1.52 eV (22% of ωB97M-V's).", "of_which_eV": {"zero-point": -0.04, "spin–orbit": 0.0}}, "the_ion's_relaxation_from_the_neutral's_structure_in_ωB97M-V_eV": -0.43, "the_orbital_that_is_emptied_in_ωB97M-V": {"percent_on": {"Cr 3d": 70, "O 2p": 16, "C 2p": 11}, "rms_radius_Å": 1.6, "without_that_electron_it_is_a": "doublet"}}, "attachment": {"vertical_electron_affinity": {"eV": {"ωB97M-V": 0.25, "PBE0-D3(BJ)": 0.59, "r²SCAN-D4": 0.71, "B2GP-PLYP-D3(BJ)": -0.28}, "agreement": "They disagree on its sign, and span 0.99 eV (396% of ωB97M-V's).", "of_which_eV": {"spin–orbit": 0.0}}, "adiabatic_electron_affinity": {"the_ion_is": "loosely held pieces", "eV": {"ωB97M-V": 0.92, "PBE0-D3(BJ)": 1.18, "r²SCAN-D4": 1.33, "B2GP-PLYP-D3(BJ)": 0.51}, "agreement": "They agree on its sign, and span 0.82 eV (89% of ωB97M-V's).", "of_which_eV": {"zero-point": 0.13, "spin–orbit": 0.0}}, "anion's_vertical_detachment_energy": {"the_ion_is": "loosely held pieces", "eV": {"ωB97M-V": 2.32, "PBE0-D3(BJ)": 2.56, "r²SCAN-D4": 2.63, "B2GP-PLYP-D3(BJ)": 2.06}, "agreement": "They agree on its sign, and span 0.57 eV (25% of ωB97M-V's).", "of_which_eV": {"spin–orbit": 0.0}}, "the_ion's_relaxation_from_the_neutral's_structure_in_ωB97M-V_eV": -0.54, "the_extra_electron's_orbital_in_the_relaxed_anion_in_ωB97M-V": {"percent_on": {"C 2p": 39, "Cr 3d": 29, "O 2p": 19, "beyond the free atoms' filled and partly filled shells": 5}, "rms_radius_Å": 2.0, "without_that_electron_it_is_a": "singlet"}, "notes": ["Cr(CO)5(NH3)⁻ has 1 stretched or broken Cr–N bond (3.55 Å). Without the long bond, its pieces are C5CrO5 (Hirshfeld charge -0.97) and NH3 (Hirshfeld charge -0.03).", "A spectrum is unlikely to show the adiabatic value, since that form is so unlike the neutral, and a barrier may lie between them.", "In the search's def2-SVP, the lowest form with the neutral's bonds is a quartet 2.6 eV higher, which may not be a minimum."]}, "breaking": {"a_threshold_is": "The least energy that an electron has to bring, for two parts at rest in their lowest forms. An ion can appear later than that, since no barrier or rate of breaking is calculated, and attachment happens only at the molecule's resonances, which aren't calculated either. A negative threshold means that the step gives out energy. To break a bond into neutrals or an ion pair, an electron usually has to excite the molecule first, which can take several eV more than the energy given. Only the breaks that are listed were calculated, and another, such as one within a ligand or the loss of H2 or HX, may need less.", "breaks": [{"parts": [{"species": "Cr(CO)4(NH3)", "name": "amminetetracarbonylchromium", "spins": {"Cr(CO)4(NH3)": "singlet", "Cr(CO)4(NH3)⁺": "quartet", "Cr(CO)4(NH3)⁻": "doublet"}, "in_ωB97M-V_eV": {"adiabatic ionisation energy": 6.4, "adiabatic electron affinity": 0.93}}, {"species": "CO", "name": "carbon monoxide", "spins": {"CO": "singlet", "CO⁺": "doublet"}, "in_ωB97M-V_eV": {"adiabatic ionisation energy": 14.21}, "notes": ["No form of CO⁻ was found that holds its electron and lies less than 1 eV above CO, in ωB97X-D3(BJ) and without zero-point energy."]}], "thresholds": [{"bond dissociation energy at 0 K": "Cr(CO)5(NH3) → Cr(CO)4(NH3) + CO", "eV": {"ωB97M-V": 1.4, "PBE0-D3(BJ)": 1.64, "r²SCAN-D4": 1.72, "B2GP-PLYP-D3(BJ)": 1.65}, "agreement": "They agree on its sign, and span 0.32 eV (23% of ωB97M-V's).", "of_which_eV": {"zero-point": -0.12, "spin–orbit": 0.0}}, {"dissociative ionisation": "e⁻ + Cr(CO)5(NH3) → Cr(CO)4(NH3)⁺ + CO + 2 e⁻", "eV": {"ωB97M-V": 7.8, "PBE0-D3(BJ)": 8.48, "r²SCAN-D4": 9.13, "B2GP-PLYP-D3(BJ)": 10.01}, "agreement": "They agree on its sign, and span 2.21 eV (28% of ωB97M-V's).", "of_which_eV": {"zero-point": -0.18, "spin–orbit": 0.0}, "dissociation_energy_of_Cr(CO)5(NH3)⁺_into_these_in_ωB97M-V_eV": 1.0}, {"dissociative ionisation": "e⁻ + Cr(CO)5(NH3) → Cr(CO)4(NH3) + CO⁺ + 2 e⁻", "eV": {"ωB97M-V": 15.62, "PBE0-D3(BJ)": 15.62, "r²SCAN-D4": 15.55, "B2GP-PLYP-D3(BJ)": 15.68}, "agreement": "They agree on its sign, and span 0.13 eV (1% of ωB97M-V's).", "of_which_eV": {"zero-point": -0.11, "spin–orbit": 0.0}, "dissociation_energy_of_Cr(CO)5(NH3)⁺_into_these_in_ωB97M-V_eV": 8.81}, {"dissociative attachment": "e⁻ + Cr(CO)5(NH3) → Cr(CO)4(NH3)⁻ + CO", "eV": {"ωB97M-V": 0.47, "PBE0-D3(BJ)": 0.44, "r²SCAN-D4": 0.32, "B2GP-PLYP-D3(BJ)": 0.48}, "agreement": "They agree on its sign, and span 0.16 eV (34% of ωB97M-V's).", "of_which_eV": {"zero-point": -0.16, "spin–orbit": 0.0}, "dissociation_energy_of_Cr(CO)5(NH3)⁻_into_these_in_ωB97M-V_eV": 1.4}, {"ion pair": "e⁻ + Cr(CO)5(NH3) → Cr(CO)4(NH3)⁻ + CO⁺ + e⁻", "eV": {"ωB97M-V": 14.69, "PBE0-D3(BJ)": 14.41, "r²SCAN-D4": 14.16, "B2GP-PLYP-D3(BJ)": 14.5}, "agreement": "They agree on its sign, and span 0.53 eV (4% of ωB97M-V's).", "of_which_eV": {"zero-point": -0.15, "spin–orbit": 0.0}}]}, {"parts": [{"species": "Cr(CO)5", "name": "pentacarbonylchromium", "spins": {"Cr(CO)5": "singlet", "Cr(CO)5⁺": "doublet", "Cr(CO)5⁻": "doublet"}, "in_ωB97M-V_eV": {"adiabatic ionisation energy": 7.45, "adiabatic electron affinity": 1.89}}, {"species": "NH3", "name": "ammonia", "spins": {"NH3": "singlet", "NH3⁺": "doublet"}, "in_ωB97M-V_eV": {"adiabatic ionisation energy": 10.12}, "notes": ["No form of NH3⁻ was found that holds its electron and lies less than 1 eV above NH3, in ωB97X-D3(BJ) and without zero-point energy."]}], "thresholds": [{"bond dissociation energy at 0 K": "Cr(CO)5(NH3) → Cr(CO)5 + NH3", "eV": {"ωB97M-V": 1.14, "PBE0-D3(BJ)": 1.23, "r²SCAN-D4": 1.29, "B2GP-PLYP-D3(BJ)": 1.41}, "agreement": "They agree on its sign, and span 0.27 eV (24% of ωB97M-V's).", "of_which_eV": {"zero-point": -0.13, "spin–orbit": 0.0}}, {"dissociative ionisation": "e⁻ + Cr(CO)5(NH3) → Cr(CO)5⁺ + NH3 + 2 e⁻", "eV": {"ωB97M-V": 8.59, "PBE0-D3(BJ)": 9.21, "r²SCAN-D4": 9.66, "B2GP-PLYP-D3(BJ)": 10.27}, "agreement": "They agree on its sign, and span 1.68 eV (20% of ωB97M-V's).", "of_which_eV": {"zero-point": -0.18, "spin–orbit": 0.0}, "dissociation_energy_of_Cr(CO)5(NH3)⁺_into_these_in_ωB97M-V_eV": 1.79}, {"dissociative ionisation": "e⁻ + Cr(CO)5(NH3) → Cr(CO)5 + NH3⁺ + 2 e⁻", "eV": {"ωB97M-V": 11.26, "PBE0-D3(BJ)": 11.25, "r²SCAN-D4": 11.22, "B2GP-PLYP-D3(BJ)": 11.46}, "agreement": "They agree on its sign, and span 0.24 eV (2% of ωB97M-V's).", "of_which_eV": {"zero-point": -0.18, "spin–orbit": 0.0}, "dissociation_energy_of_Cr(CO)5(NH3)⁺_into_these_in_ωB97M-V_eV": 4.46}, {"dissociative attachment": "e⁻ + Cr(CO)5(NH3) → Cr(CO)5⁻ + NH3", "eV": {"ωB97M-V": -0.75, "PBE0-D3(BJ)": -0.99, "r²SCAN-D4": -1.13, "B2GP-PLYP-D3(BJ)": -0.38}, "agreement": "They agree on its sign, and span 0.75 eV (100% of ωB97M-V's).", "of_which_eV": {"zero-point": -0.15, "spin–orbit": 0.0}, "dissociation_energy_of_Cr(CO)5(NH3)⁻_into_these_in_ωB97M-V_eV": 0.18}, {"ion pair": "e⁻ + Cr(CO)5(NH3) → Cr(CO)5⁻ + NH3⁺ + e⁻", "eV": {"ωB97M-V": 9.37, "PBE0-D3(BJ)": 9.03, "r²SCAN-D4": 8.8, "B2GP-PLYP-D3(BJ)": 9.67}, "agreement": "They agree on its sign, and span 0.87 eV (9% of ωB97M-V's).", "of_which_eV": {"zero-point": -0.2, "spin–orbit": 0.0}}]}], "notes": ["In ωB97M-V the lowest dissociative ionisation here is e⁻ + Cr(CO)5(NH3) → Cr(CO)4(NH3)⁺ + CO + 2 e⁻, at 7.80 eV. It's the lowest in the other methods too.", "In ωB97M-V the lowest dissociative attachment here is e⁻ + Cr(CO)5(NH3) → Cr(CO)5⁻ + NH3, at -0.75 eV. It's the lowest in the other methods too."]}, "structures": [{"species": "Cr(CO)5(NH3)", "spin": "singlet", "in_ωB97X-D3(BJ)": {"parts": [{"part": "Cr", "count": 1, "Hirshfeld_charge_e": 0.2}, {"part": "CO", "count": 4, "distances_Å": {"Cr–C": 1.904}, "Hirshfeld_charge_e": -0.07}, {"part": "CO", "count": 1, "distances_Å": {"Cr–C": 1.852}, "Hirshfeld_charge_e": -0.13}, {"part": "NH3", "count": 1, "distances_Å": {"Cr–N": 2.215}, "Hirshfeld_charge_e": 0.23}], "angles_degrees": {"C–Cr–C": [89, 90, 179], "C–Cr–N": [90, 91, 179]}, "zero_point_energy_eV": 2.224, "atoms_Å": "Cr 0.000 0.000 0.000; C -1.676 -0.515 0.744; O -2.703 -0.812 1.154; C -0.882 0.677 -1.481; O -1.431 1.098 -2.401; C 0.126 -1.691 -0.866; O 0.184 -2.692 -1.419; C 1.662 0.514 -0.776; O 2.639 0.837 -1.278; C -0.142 1.703 0.842; O -0.252 2.742 1.309; N 1.053 -0.781 1.785; H 1.300 -1.760 1.690; H 1.913 -0.275 1.964; H 0.484 -0.699 2.621"}}, {"species": "Cr(CO)5(NH3)⁺", "spin": "doublet", "⟨S²⟩_in_ωB97M-V": 0.76, "spins_relaxed": ["doublet", "quartet"], "starts_relaxed": {"by the learned potential": 36, "by DFT": 4}, "in_ωB97X-D3(BJ)": {"parts": [{"part": "Cr", "count": 1, "Hirshfeld_charge_e": 0.3, "Hirshfeld_spin": 0.89}, {"part": "CO", "count": 4, "distances_Å": {"Cr–C": 1.976}, "Hirshfeld_charge_e": 0.08, "Hirshfeld_spin": 0.01}, {"part": "CO", "count": 1, "distances_Å": {"Cr–C": 1.982}, "Hirshfeld_charge_e": 0.1, "Hirshfeld_spin": 0.05}, {"part": "NH3", "count": 1, "distances_Å": {"Cr–N": 2.172}, "Hirshfeld_charge_e": 0.29, "Hirshfeld_spin": 0.02}], "angles_degrees": {"C–Cr–C": [85, 90, 95, 180], "C–Cr–N": [89, 90, 91, 179]}, "zero_point_energy_eV": 2.187, "atoms_Å": "Cr 0.000 0.000 0.000; C -1.715 -0.632 0.751; O -2.701 -1.008 1.156; C -0.963 0.716 -1.577; O -1.512 1.125 -2.474; C 0.085 -1.783 -0.852; O 0.115 -2.804 -1.335; C 1.720 0.620 -0.755; O 2.697 0.995 -1.181; C -0.078 1.785 0.847; O -0.111 2.815 1.310; N 1.030 -0.764 1.753; H 1.124 -1.777 1.767; H 1.969 -0.392 1.876; H 0.528 -0.525 2.606"}}, {"species": "Cr(CO)5(NH3)⁻", "spin": "doublet", "⟨S²⟩_in_ωB97M-V": 0.76, "spins_relaxed": ["doublet", "quartet"], "starts_relaxed": {"by the learned potential": 20, "by DFT": 4}, "in_ωB97X-D3(BJ)": {"parts": [{"part": "Cr", "count": 1, "Hirshfeld_charge_e": 0.14, "Hirshfeld_spin": 0.29}, {"part": "CO", "count": 4, "distances_Å": {"Cr–C": 1.878}, "Hirshfeld_charge_e": -0.21, "Hirshfeld_spin": 0.16}, {"part": "CO", "count": 1, "distances_Å": {"Cr–C": 1.815}, "Hirshfeld_charge_e": -0.25, "Hirshfeld_spin": -0.01}, {"part": "NH3", "count": 1, "distances_Å": {"Cr–N": 3.546}, "Hirshfeld_charge_e": -0.03, "Hirshfeld_spin": 0.08}], "angles_degrees": {"C–Cr–C": [89, 90, 95, 96, 168, 170], "C–Cr–N": [81, 83, 85, 89, 176]}, "zero_point_energy_eV": 2.094, "atoms_Å": "Cr 0.000 0.000 0.000; C -1.604 -0.280 0.936; O -2.610 -0.440 1.489; C -0.794 0.698 -1.475; O -1.303 1.147 -2.421; C -0.048 -1.784 -0.583; O -0.085 -2.879 -0.963; C 1.751 0.149 -0.658; O 2.827 0.250 -1.080; C 0.218 1.636 0.893; O 0.347 2.656 1.430; N 1.757 -1.281 2.801; H 2.349 -1.584 2.032; H 0.814 -1.327 2.415; H 1.935 -0.284 2.890"}}], "notes_on_the_results": {"doubts": ["ωB97M-V lies 0.67 eV outside the other functionals' range for e⁻ + Cr(CO)5(NH3) → Cr(CO)4(NH3)⁺ + CO + 2 e⁻ (and over 0.3 eV for the adiabatic ionisation energy and 1 more threshold), so the main value is unsure. In smaller compounds of transition metals where it did so, CCSD(T) usually lay towards the others.", "The double hybrid lies 0.88 eV outside the other functionals' range for e⁻ + Cr(CO)5(NH3) → Cr(CO)4(NH3)⁺ + CO + 2 e⁻ (and over 0.6 eV for the vertical ionisation energy, the adiabatic ionisation energy and 1 more threshold). Either side may be wrong, as where one determinant describes a species badly.", "In the reference determinant of B2GP-PLYP-D3(BJ), Cr(CO)5(NH3)⁻ is a mixture of spins (⟨S²⟩ is 1.08, against 0.75 for a pure doublet), which makes B2GP-PLYP-D3(BJ) less sure.", "The methods disagree on the spin of Cr(CO)4(NH3)⁺: the doublet is lower in B2GP-PLYP-D3(BJ), by up to 0.24 eV. The relaxed Cr(CO)4(NH3)⁺ is taken as the quartet in every method.", "In the reference determinant of B2GP-PLYP-D3(BJ), Cr(CO)4(NH3)⁺ is a mixture of spins (⟨S²⟩ is 4.08, against 3.75 for a pure quartet), which makes B2GP-PLYP-D3(BJ) less sure.", "The methods disagree on the spin of Cr(CO)5⁺: the quartet is lower in ωB97M-V, by up to 0.03 eV. The relaxed Cr(CO)5⁺ is taken as the doublet in every method.", "In the reference determinant of B2GP-PLYP-D3(BJ), Cr(CO)5⁻ is a mixture of spins (⟨S²⟩ is 1.06, against 0.75 for a pure doublet), which makes B2GP-PLYP-D3(BJ) less sure.", "In the reference determinant of B2GP-PLYP-D3(BJ), Cr(CO)5(NH3)⁻ at the neutral's structure is a mixture of spins (⟨S²⟩ is 1.13, against 0.75 for a pure doublet), which makes B2GP-PLYP-D3(BJ) less sure."]}, "run_times": ["ωB97X-D3(BJ) relaxations of a neutral species, with its vibrations, and its single points in four functionals and with spin–orbit coupling, and its ions at that structure, its Hartree–Fock orbitals and its dipole in small fields, in PySCF (15 atoms): 1,248 s on 16 vCPUs (AMD EPYC).", "search over the ions' shapes, conformers and spins, with the learned potential OrbMol-v2, 4 runs (4 to 15 atoms): 15 to 150 s each on 4 vCPUs (AMD EPYC).", "ωB97X-D3(BJ) relaxations of a cation, with its vibrations, and its single points in four functionals and with spin–orbit coupling, in PySCF (15 atoms): 1,891 s on 16 vCPUs (AMD EPYC).", "ωB97X-D3(BJ) relaxations of an anion, with its vibrations, and its single points in four functionals and with spin–orbit coupling, in PySCF (15 atoms): 2,400 s on 16 vCPUs (AMD EPYC).", "ωB97X-D3(BJ) relaxations of a neutral species, with its vibrations, and its single points in four functionals and with spin–orbit coupling, and its ions at that structure, its Hartree–Fock orbitals and its dipole in small fields, in PySCF, 2 runs (11 to 13 atoms): 1,516 to 2,384 s each on 8 vCPUs (AMD EPYC).", "ωB97X-D3(BJ) relaxations of a cation, with its vibrations, and its single points in four functionals and with spin–orbit coupling, in PySCF, 2 runs (11 to 13 atoms): 1,440 to 3,759 s each on 8 vCPUs (AMD EPYC, Intel Xeon).", "ωB97X-D3(BJ) relaxations of an anion, with its vibrations, and its single points in four functionals and with spin–orbit coupling, in PySCF, 2 runs (11 to 13 atoms): 3,576 to 4,161 s each on 8 vCPUs (AMD EPYC, Intel Xeon).", "ωB97X-D3(BJ) relaxations of a neutral species, with its vibrations, and its single points in four functionals and with spin–orbit coupling, and its ions at that structure, its Hartree–Fock orbitals and its dipole in small fields, in PySCF, 2 runs (2 to 4 atoms): 21 to 23 s each on 4 vCPUs (AMD EPYC).", "ωB97X-D3(BJ) relaxations of a cation, with its vibrations, and its single points in four functionals and with spin–orbit coupling, in PySCF, 2 runs (2 to 4 atoms): 26 to 30 s each on 4 vCPUs (AMD EPYC).", "ωB97X-D3(BJ) relaxations of an anion, in PySCF, 2 runs (2 to 4 atoms): 14 to 21 s each on 4 vCPUs (AMD EPYC)."]}